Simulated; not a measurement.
{"formula": "AgMn3(H2AsO4)(AsO4)2", "space_group": "C2/c", "property": "infrared spectrum", "method": {"name": "r²SCAN+U (U = 1.7 eV on Mn), from the harmonic vibrations at Γ and the Born charges, with those charges from Berry phases, and with the electronic permittivity in HSE06", "program": "dft", "known_error": "In our tests of r²SCAN on 200 measured infrared and Raman lines of 41 crystals, half of the frequencies were within 1.6% and nine in ten within 7%, soft ones worst, but no intensity was compared with a measurement; none of those tests was on a magnet."}, "notes": ["In our tests HSE06's electronic permittivity was 5% below the measured one in MnO, and 7 to 25% below PBEsol+U's in four oxides.", "By symmetry, the optical modes are 30Ag + 33Bg, seen in Raman spectra alone; and 29Au + 31Bu, seen in infrared spectra alone.", "Only a few kinds of bond are examined in naming a mode's motion, so it may also stretch others.", "The magnetic order has less symmetry than the atoms, and the modes are averaged over its domains, so any splitting that it causes is left out.", "The lines are at their harmonic, transverse frequencies. Stability away from Γ wasn't calculated. Intensities are areas, averaged over directions and for a mole of the formula as it's written. A relative one has the largest as 100, and is null where symmetry forbids the line. Brackets give the direction of the field that is absorbed. Only the main shares of the kinetic energy are given.", "The remaining notes are on the crystal's structure and ground state.", "In our tests on oxides of divalent Mn or Ni, the gap in r²SCAN with a U was mostly too narrow, by up to 1.8 eV.", "r²SCAN+U can choose the wrong magnetic order, or give one to a crystal that really has none."], "caution": "Some of these results are doubtful; see the notes after them.", "structure": {"cell": {"a": 12.411, "b": 12.693, "c": 6.916, "beta": 113.56}, "sites": [["Ag", "4e", 0, 0.0039, 0.25], ["Mn", "4e", 0, 0.712, 0.25], ["Mn", "8f", 0.1999, 0.1584, 0.6114], ["H", "8f", 0.1133, 0.4834, 0.2973], ["As", "4e", 0, 0.3183, 0.25], ["As", "8f", 0.2209, 0.1174, 0.1144], ["O", "8f", 0.0341, 0.247, 0.4697], ["O", "8f", 0.1145, 0.4002, 0.2692], ["O", "8f", 0.1357, 0.4093, 0.835], ["O", "8f", 0.1496, 0.0013, 0.0999], ["O", "8f", 0.1523, 0.1776, 0.8778], ["O", "8f", 0.2113, 0.1902, 0.311]], "relaxed_in": "r²SCAN+U (U = 1.7 eV on Mn)", "starting_structure": "a measured one from the Crystallography Open Database"}, "values": {"infrared_active_lines": 60, "strongest_line_cm-1": 1935, "its_intensity_km_per_mol": 10140, "total_intensity_km_per_mol": 26538, "highest_polar_longitudinal_frequency_cm-1": 2109, "lines": [{"frequency_cm-1": 34, "symmetry": "Ag", "relative_intensity": null, "raman_active": true, "kinetic_energy": "Ag 99%"}, {"frequency_cm-1": 37, "symmetry": "Au (∥ b)", "relative_intensity": 0, "raman_active": false, "kinetic_energy": "Ag 79%"}, {"frequency_cm-1": 44, "symmetry": "Bg", "relative_intensity": null, "raman_active": true, "kinetic_energy": "As 33%, O 30%, Ag 25%"}, {"frequency_cm-1": 69, "symmetry": "Bu (⊥ b)", "relative_intensity": 2, "raman_active": false, "kinetic_energy": "Ag 40%, O 24%, Mn 18%"}, {"frequency_cm-1": 74, "symmetry": "Bg", "relative_intensity": null, "raman_active": true, "kinetic_energy": "Ag 65%"}, {"frequency_cm-1": 77, "symmetry": "Bu (⊥ b)", "relative_intensity": 0, "raman_active": false, "kinetic_energy": "Ag 42%, As 25%, O 17%"}, {"frequency_cm-1": 84, "symmetry": "Bg", "relative_intensity": null, "raman_active": true, "kinetic_energy": "Ag 46%, O 22%, Mn 20%"}, {"frequency_cm-1": 88, "symmetry": "Au (∥ b)", "relative_intensity": 0, "raman_active": false, "kinetic_energy": "Mn 37%, O 32%, As 31%"}, {"frequency_cm-1": 92, "symmetry": "Bg", "relative_intensity": null, "raman_active": true, "kinetic_energy": "Mn 36%, As 33%, O 21%"}, {"frequency_cm-1": 94, "symmetry": "Bu (⊥ b)", "relative_intensity": 0, "raman_active": false, "kinetic_energy": "Ag 34%, Mn 28%, O 20%"}, {"frequency_cm-1": 94, "symmetry": "Au (∥ b)", "relative_intensity": 2, "raman_active": false, "kinetic_energy": "Mn 41%, As 32%, O 22%"}, {"frequency_cm-1": 97, "symmetry": "Ag", "relative_intensity": null, "raman_active": true, "kinetic_energy": "As 43%, O 33%, Mn 23%"}, {"frequency_cm-1": 103, "symmetry": "Ag", "relative_intensity": null, "raman_active": true, "kinetic_energy": "As 44%, O 35%, Mn 20%"}, {"frequency_cm-1": 107, "symmetry": "Ag", "relative_intensity": null, "raman_active": true, "kinetic_energy": "Mn 45%, O 31%, As 24%"}, {"frequency_cm-1": 117, "symmetry": "Bu (⊥ b)", "relative_intensity": 0, "raman_active": false, "kinetic_energy": "Mn 29%, As 25%, O 24%"}, {"frequency_cm-1": 119, "symmetry": "Bg", "relative_intensity": null, "raman_active": true, "kinetic_energy": "O 36%, As 30%, Mn 29%"}, {"frequency_cm-1": 128, "symmetry": "Bg", "relative_intensity": null, "raman_active": true, "kinetic_energy": "Mn 53%, As 22%, O 20%"}, {"frequency_cm-1": 130, "symmetry": "Bu (⊥ b)", "relative_intensity": 0, "raman_active": false, "kinetic_energy": "O 53%, As 24%"}, {"frequency_cm-1": 132, "symmetry": "Ag", "relative_intensity": null, "raman_active": true, "kinetic_energy": "Mn 56%, As 23%, O 20%"}, {"frequency_cm-1": 139, "symmetry": "Bg", "relative_intensity": null, "raman_active": true, "kinetic_energy": "O 54%, Mn 27%, As 17%"}, {"frequency_cm-1": 141, "symmetry": "Au (∥ b)", "relative_intensity": 0, "raman_active": false, "kinetic_energy": "O 46%, As 36%, Mn 18%", "motion": "shifts AsO₄ groups"}, {"frequency_cm-1": 143, "symmetry": "Bg", "relative_intensity": null, "raman_active": true, "kinetic_energy": "As 34%, Mn 32%, O 20%"}, {"frequency_cm-1": 147, "symmetry": "Bu (⊥ b)", "relative_intensity": 0, "raman_active": false, "kinetic_energy": "Mn 43%, O 42%"}, {"frequency_cm-1": 147, "symmetry": "Ag", "relative_intensity": null, "raman_active": true, "kinetic_energy": "Mn 47%, O 39%"}, {"frequency_cm-1": 148, "symmetry": "Au (∥ b)", "relative_intensity": 1, "raman_active": false, "kinetic_energy": "O 58%, Mn 39%"}, {"frequency_cm-1": 158, "symmetry": "Bg", "relative_intensity": null, "raman_active": true, "kinetic_energy": "O 47%, As 27%, Mn 17%"}, {"frequency_cm-1": 161, "symmetry": "Bu (⊥ b)", "relative_intensity": 1, "raman_active": false, "kinetic_energy": "O 58%, Mn 24%, As 17%"}, {"frequency_cm-1": 161, "symmetry": "Bg", "relative_intensity": null, "raman_active": true, "kinetic_energy": "O 47%, Mn 36%, As 17%"}, {"frequency_cm-1": 164, "symmetry": "Ag", "relative_intensity": null, "raman_active": true, "kinetic_energy": "O 71%, Mn 24%", "motion": "turns AsO₄ groups"}, {"frequency_cm-1": 164, "symmetry": "Au (∥ b)", "relative_intensity": 0, "raman_active": false, "kinetic_energy": "O 60%, As 33%"}, {"frequency_cm-1": 171, "symmetry": "Ag", "relative_intensity": null, "raman_active": true, "kinetic_energy": "O 56%, As 31%"}, {"frequency_cm-1": 173, "symmetry": "Au (∥ b)", "relative_intensity": 2, "raman_active": false, "kinetic_energy": "O 71%, Mn 21%"}, {"frequency_cm-1": 174, "symmetry": "Bu (⊥ b)", "relative_intensity": 0, "raman_active": false, "kinetic_energy": "As 41%, O 33%, Mn 25%"}, {"frequency_cm-1": 181, "symmetry": "Ag", "relative_intensity": null, "raman_active": true, "kinetic_energy": "O 61%, Mn 27%"}, {"frequency_cm-1": 183, "symmetry": "Bu (⊥ b)", "relative_intensity": 2, "raman_active": false, "kinetic_energy": "Mn 55%, O 38%"}, {"frequency_cm-1": 186, "symmetry": "Au (∥ b)", "relative_intensity": 1, "raman_active": false, "kinetic_energy": "O 51%, Mn 33%, As 16%"}, {"frequency_cm-1": 195, "symmetry": "Au (∥ b)", "relative_intensity": 0, "raman_active": false, "kinetic_energy": "Mn 63%, O 31%"}, {"frequency_cm-1": 199, "symmetry": "Bg", "relative_intensity": null, "raman_active": true, "kinetic_energy": "Mn 55%, O 39%"}, {"frequency_cm-1": 203, "symmetry": "Bu (⊥ b)", "relative_intensity": 3, "raman_active": false, "kinetic_energy": "Mn 52%, O 41%"}, {"frequency_cm-1": 208, "symmetry": "Bg", "relative_intensity": null, "raman_active": true, "kinetic_energy": "O 63%, As 22%"}, {"frequency_cm-1": 208, "symmetry": "Ag", "relative_intensity": null, "raman_active": true, "kinetic_energy": "O 45%, Mn 40%"}, {"frequency_cm-1": 214, "symmetry": "Au (∥ b)", "relative_intensity": 3, "raman_active": false, "kinetic_energy": "O 59%, Mn 26%"}, {"frequency_cm-1": 217, "symmetry": "Bg", "relative_intensity": null, "raman_active": true, "kinetic_energy": "Mn 49%, As 25%, O 21%"}, {"frequency_cm-1": 221, "symmetry": "Bu (⊥ b)", "relative_intensity": 1, "raman_active": false, "kinetic_energy": "O 69%", "motion": "turns AsO₄ groups"}, {"frequency_cm-1": 223, "symmetry": "Ag", "relative_intensity": null, "raman_active": true, "kinetic_energy": "O 59%, Mn 23%, As 18%"}, {"frequency_cm-1": 233, "symmetry": "Bg", "relative_intensity": null, "raman_active": true, "kinetic_energy": "O 53%, Mn 37%"}, {"frequency_cm-1": 239, "symmetry": "Bu (⊥ b)", "relative_intensity": 2, "raman_active": false, "kinetic_energy": "O 69%, Mn 25%", "motion": "stretches Mn–O"}, {"frequency_cm-1": 241, "symmetry": "Bu (⊥ b)", "relative_intensity": 0, "raman_active": false, "kinetic_energy": "O 54%, Mn 29%, As 15%"}, {"frequency_cm-1": 247, "symmetry": "Bu (⊥ b)", "relative_intensity": 2, "raman_active": false, "kinetic_energy": "O 52%, Mn 36%", "motion": "stretches Mn–O"}, {"frequency_cm-1": 258, "symmetry": "Au (∥ b)", "relative_intensity": 0, "raman_active": false, "kinetic_energy": "O 44%, Mn 38%, As 18%", "motion": "stretches Mn–O"}, {"frequency_cm-1": 265, "symmetry": "Bg", "relative_intensity": null, "raman_active": true, "kinetic_energy": "O 73%, Mn 20%", "motion": "stretches Mn–O"}, {"frequency_cm-1": 267, "symmetry": "Ag", "relative_intensity": null, "raman_active": true, "kinetic_energy": "O 45%, Mn 39%, As 16%"}, {"frequency_cm-1": 271, "symmetry": "Bg", "relative_intensity": null, "raman_active": true, "kinetic_energy": "O 67%, Mn 23%", "motion": "stretches Mn–O"}, {"frequency_cm-1": 286, "symmetry": "Bu (⊥ b)", "relative_intensity": 5, "raman_active": false, "kinetic_energy": "O 69%, As 18%", "motion": "stretches Mn–O"}, {"frequency_cm-1": 288, "symmetry": "Ag", "relative_intensity": null, "raman_active": true, "kinetic_energy": "O 93%"}, {"frequency_cm-1": 299, "symmetry": "Bu (⊥ b)", "relative_intensity": 3, "raman_active": false, "kinetic_energy": "O 69%, Mn 20%", "motion": "stretches Mn–O"}, {"frequency_cm-1": 301, "symmetry": "Bg", "relative_intensity": null, "raman_active": true, "kinetic_energy": "O 76%, Mn 17%", "motion": "stretches Mn–O"}, {"frequency_cm-1": 301, "symmetry": "Au (∥ b)", "relative_intensity": 0, "raman_active": false, "kinetic_energy": "O 57%, Mn 31%", "motion": "stretches Mn–O"}, {"frequency_cm-1": 306, "symmetry": "Ag", "relative_intensity": null, "raman_active": true, "kinetic_energy": "O 63%, As 19%, Mn 17%", "motion": "stretches Mn–O"}, {"frequency_cm-1": 314, "symmetry": "Au (∥ b)", "relative_intensity": 2, "raman_active": false, "kinetic_energy": "O 88%", "motion": "bends AsO₄ groups"}, {"frequency_cm-1": 315, "symmetry": "Bg", "relative_intensity": null, "raman_active": true, "kinetic_energy": "O 67%, As 25%"}, {"frequency_cm-1": 325, "symmetry": "Au (∥ b)", "relative_intensity": 3, "raman_active": false, "kinetic_energy": "O 87%", "motion": "bends H₂AsO₄ groups"}, {"frequency_cm-1": 344, "symmetry": "Bu (⊥ b)", "relative_intensity": 2, "raman_active": false, "kinetic_energy": "O 70%, As 25%"}, {"frequency_cm-1": 344, "symmetry": "Bg", "relative_intensity": null, "raman_active": true, "kinetic_energy": "O 86%"}, {"frequency_cm-1": 344, "symmetry": "Ag", "relative_intensity": null, "raman_active": true, "kinetic_energy": "O 96%", "motion": "bends AsO₄ groups"}, {"frequency_cm-1": 361, "symmetry": "Au (∥ b)", "relative_intensity": 1, "raman_active": false, "kinetic_energy": "O 90%", "motion": "stretches Mn–O"}, {"frequency_cm-1": 363, "symmetry": "Bu (⊥ b)", "relative_intensity": 5, "raman_active": false, "kinetic_energy": "O 90%", "motion": "bends AsO₄ groups"}, {"frequency_cm-1": 376, "symmetry": "Ag", "relative_intensity": null, "raman_active": true, "kinetic_energy": "O 88%", "motion": "bends AsO₄ groups"}, {"frequency_cm-1": 377, "symmetry": "Bg", "relative_intensity": null, "raman_active": true, "kinetic_energy": "O 85%", "motion": "stretches Mn–O"}, {"frequency_cm-1": 378, "symmetry": "Bu (⊥ b)", "relative_intensity": 0, "raman_active": false, "kinetic_energy": "O 74%, As 22%", "motion": "bends AsO₄ groups"}, {"frequency_cm-1": 379, "symmetry": "Ag", "relative_intensity": null, "raman_active": true, "kinetic_energy": "O 81%", "motion": "stretches Mn–O"}, {"frequency_cm-1": 383, "symmetry": "Au (∥ b)", "relative_intensity": 4, "raman_active": false, "kinetic_energy": "O 85%", "motion": "bends AsO₄ groups"}, {"frequency_cm-1": 387, "symmetry": "Bg", "relative_intensity": null, "raman_active": true, "kinetic_energy": "O 90%", "motion": "bends AsO₄ groups"}, {"frequency_cm-1": 388, "symmetry": "Ag", "relative_intensity": null, "raman_active": true, "kinetic_energy": "O 85%", "motion": "bends AsO₄ groups"}, {"frequency_cm-1": 399, "symmetry": "Au (∥ b)", "relative_intensity": 5, "raman_active": false, "kinetic_energy": "O 77%, As 20%", "motion": "bends AsO₄ groups"}, {"frequency_cm-1": 401, "symmetry": "Bg", "relative_intensity": null, "raman_active": true, "kinetic_energy": "O 79%, As 18%", "motion": "bends AsO₄ groups"}, {"frequency_cm-1": 416, "symmetry": "Bu (⊥ b)", "relative_intensity": 3, "raman_active": false, "kinetic_energy": "O 89%", "motion": "stretches Mn–O"}, {"frequency_cm-1": 424, "symmetry": "Ag", "relative_intensity": null, "raman_active": true, "kinetic_energy": "O 88%", "motion": "bends AsO₄ groups"}, {"frequency_cm-1": 429, "symmetry": "Au (∥ b)", "relative_intensity": 0, "raman_active": false, "kinetic_energy": "O 87%", "motion": "bends AsO₄ groups"}, {"frequency_cm-1": 435, "symmetry": "Bu (⊥ b)", "relative_intensity": 0, "raman_active": false, "kinetic_energy": "O 84%", "motion": "bends AsO₄ groups"}, {"frequency_cm-1": 439, "symmetry": "Au (∥ b)", "relative_intensity": 3, "raman_active": false, "kinetic_energy": "O 90%", "motion": "bends AsO₄ groups"}, {"frequency_cm-1": 439, "symmetry": "Bg", "relative_intensity": null, "raman_active": true, "kinetic_energy": "O 83%", "motion": "bends AsO₄ groups"}, {"frequency_cm-1": 448, "symmetry": "Ag", "relative_intensity": null, "raman_active": true, "kinetic_energy": "O 85%", "motion": "bends AsO₄ groups"}, {"frequency_cm-1": 453, "symmetry": "Bu (⊥ b)", "relative_intensity": 0, "raman_active": false, "kinetic_energy": "O 90%", "motion": "bends AsO₄ groups"}, {"frequency_cm-1": 462, "symmetry": "Bg", "relative_intensity": null, "raman_active": true, "kinetic_energy": "O 90%", "motion": "bends AsO₄ groups"}, {"frequency_cm-1": 495, "symmetry": "Ag", "relative_intensity": null, "raman_active": true, "kinetic_energy": "O 89%", "motion": "stretches Mn–O"}, {"frequency_cm-1": 511, "symmetry": "Au (∥ b)", "relative_intensity": 5, "raman_active": false, "kinetic_energy": "O 92%", "motion": "stretches Mn–O"}, {"frequency_cm-1": 737, "symmetry": "Au (∥ b)", "relative_intensity": 2, "raman_active": false, "kinetic_energy": "O 84%", "motion": "stretches As–O"}, {"frequency_cm-1": 740, "symmetry": "Bg", "relative_intensity": null, "raman_active": true, "kinetic_energy": "O 82%, As 17%", "motion": "stretches As–O antisymmetrically"}, {"frequency_cm-1": 743, "symmetry": "Bu (⊥ b)", "relative_intensity": 12, "raman_active": false, "kinetic_energy": "O 82%, As 17%", "motion": "stretches As–O antisymmetrically"}, {"frequency_cm-1": 749, "symmetry": "Ag", "relative_intensity": null, "raman_active": true, "kinetic_energy": "O 86%", "motion": "stretches As–O"}, {"frequency_cm-1": 768, "symmetry": "Ag", "relative_intensity": null, "raman_active": true, "kinetic_energy": "O 86%", "motion": "stretches As–O"}, {"frequency_cm-1": 769, "symmetry": "Bu (⊥ b)", "relative_intensity": 2, "raman_active": false, "kinetic_energy": "O 83%, As 17%", "motion": "stretches As–O antisymmetrically"}, {"frequency_cm-1": 770, "symmetry": "Au (∥ b)", "relative_intensity": 1, "raman_active": false, "kinetic_energy": "O 89%", "motion": "stretches As–O"}, {"frequency_cm-1": 781, "symmetry": "Au (∥ b)", "relative_intensity": 14, "raman_active": false, "kinetic_energy": "O 85%", "motion": "stretches As–O antisymmetrically"}, {"frequency_cm-1": 782, "symmetry": "Bg", "relative_intensity": null, "raman_active": true, "kinetic_energy": "O 82%", "motion": "stretches As–O antisymmetrically"}, {"frequency_cm-1": 787, "symmetry": "Bg", "relative_intensity": null, "raman_active": true, "kinetic_energy": "O 84%, As 16%", "motion": "stretches As–O antisymmetrically"}, {"frequency_cm-1": 788, "symmetry": "Bu (⊥ b)", "relative_intensity": 9, "raman_active": false, "kinetic_energy": "O 78%, As 19%", "motion": "stretches As–O antisymmetrically"}, {"frequency_cm-1": 789, "symmetry": "Ag", "relative_intensity": null, "raman_active": true, "kinetic_energy": "O 83%, As 17%", "motion": "stretches As–O antisymmetrically"}, {"frequency_cm-1": 798, "symmetry": "Au (∥ b)", "relative_intensity": 0, "raman_active": false, "kinetic_energy": "O 80%, As 19%", "motion": "stretches As–O antisymmetrically"}, {"frequency_cm-1": 801, "symmetry": "Bu (⊥ b)", "relative_intensity": 8, "raman_active": false, "kinetic_energy": "O 77%, As 21%", "motion": "stretches As–O antisymmetrically"}, {"frequency_cm-1": 802, "symmetry": "Ag", "relative_intensity": null, "raman_active": true, "kinetic_energy": "O 87%", "motion": "stretches As–O"}, {"frequency_cm-1": 810, "symmetry": "Bu (⊥ b)", "relative_intensity": 2, "raman_active": false, "kinetic_energy": "O 95%", "motion": "stretches As–O"}, {"frequency_cm-1": 811, "symmetry": "Au (∥ b)", "relative_intensity": 0, "raman_active": false, "kinetic_energy": "O 95%", "motion": "stretches As–O symmetrically"}, {"frequency_cm-1": 821, "symmetry": "Bg", "relative_intensity": null, "raman_active": true, "kinetic_energy": "O 91%", "motion": "stretches As–O"}, {"frequency_cm-1": 829, "symmetry": "Ag", "relative_intensity": null, "raman_active": true, "kinetic_energy": "O 89%", "motion": "stretches As–O"}, {"frequency_cm-1": 835, "symmetry": "Bg", "relative_intensity": null, "raman_active": true, "kinetic_energy": "O 80%, As 19%", "motion": "stretches As–O antisymmetrically"}, {"frequency_cm-1": 852, "symmetry": "Ag", "relative_intensity": null, "raman_active": true, "kinetic_energy": "O 85%, As 15%", "motion": "stretches As–O"}, {"frequency_cm-1": 854, "symmetry": "Bu (⊥ b)", "relative_intensity": 2, "raman_active": false, "kinetic_energy": "O 80%, As 20%", "motion": "stretches As–O antisymmetrically"}, {"frequency_cm-1": 860, "symmetry": "Au (∥ b)", "relative_intensity": 0, "raman_active": false, "kinetic_energy": "O 85%", "motion": "stretches As–O"}, {"frequency_cm-1": 863, "symmetry": "Bg", "relative_intensity": null, "raman_active": true, "kinetic_energy": "O 80%, As 19%", "motion": "stretches As–O antisymmetrically"}, {"frequency_cm-1": 956, "symmetry": "Ag", "relative_intensity": null, "raman_active": true, "kinetic_energy": "H 97%", "motion": "bends H₂AsO₄ groups"}, {"frequency_cm-1": 965, "symmetry": "Bu (⊥ b)", "relative_intensity": 2, "raman_active": false, "kinetic_energy": "H 97%", "motion": "bends H₂AsO₄ groups"}, {"frequency_cm-1": 985, "symmetry": "Au (∥ b)", "relative_intensity": 0, "raman_active": false, "kinetic_energy": "H 97%", "motion": "bends H₂AsO₄ groups"}, {"frequency_cm-1": 1016, "symmetry": "Bg", "relative_intensity": null, "raman_active": true, "kinetic_energy": "H 96%", "motion": "bends H₂AsO₄ groups"}, {"frequency_cm-1": 1243, "symmetry": "Bu (⊥ b)", "relative_intensity": 8, "raman_active": false, "kinetic_energy": "H 90%", "motion": "bends H₂AsO₄ groups"}, {"frequency_cm-1": 1255, "symmetry": "Bg", "relative_intensity": null, "raman_active": true, "kinetic_energy": "H 93%", "motion": "bends H₂AsO₄ groups"}, {"frequency_cm-1": 1325, "symmetry": "Ag", "relative_intensity": null, "raman_active": true, "kinetic_energy": "H 92%", "motion": "bends H₂AsO₄ groups"}, {"frequency_cm-1": 1341, "symmetry": "Au (∥ b)", "relative_intensity": 21, "raman_active": false, "kinetic_energy": "H 93%", "motion": "bends H₂AsO₄ groups"}, {"frequency_cm-1": 1826, "symmetry": "Bu (⊥ b)", "relative_intensity": 7, "raman_active": false, "kinetic_energy": "H 88%", "motion": "stretches O–H"}, {"frequency_cm-1": 1862, "symmetry": "Bg", "relative_intensity": null, "raman_active": true, "kinetic_energy": "H 89%", "motion": "stretches O–H"}, {"frequency_cm-1": 1878, "symmetry": "Ag", "relative_intensity": null, "raman_active": true, "kinetic_energy": "H 89%", "motion": "stretches O–H"}, {"frequency_cm-1": 1935, "symmetry": "Au (∥ b)", "relative_intensity": 100, "raman_active": false, "kinetic_energy": "H 89%", "motion": "stretches O–H"}]}, "ground_state": {"method": "r²SCAN+U", "program": "dft", "energy_above_hull_meV_per_atom": 0, "magnetic_order": "antiferromagnetic", "kind_of_order_is_decided_in_this_method": false}, "notes_on_the_results": {"notes": ["The Born charges, as means over directions and each element's atoms, are 1.32 for Ag, 2.52 for Mn, 1.07 for H, 3.61 for As and −1.82 for O. A line's dipole needn't follow from the mean Born charges, since their principal values run from 0.94 to 1.58 for Ag, from 0.16 to 2.79 for H and from −3.04 to −0.90 for O.", "A proton lies in a short hydrogen bond, which harmonic vibrations describe poorly.", "The remaining notes are on the crystal's structure and ground state.", "The magnetic order is undecided, since the lowest states are too close to rank with confidence.", "The gap depends on the order: in r²SCAN+U and on the same k-points, another state, with a net moment of 5.0 μB per formula unit, has a gap that is 0.14 eV narrower."]}, "run_times": {"this_property": ["r²SCAN+U finite-difference Γ-point phonons with their ground state (42 atoms, 36 k-points, spin-polarised): 3.9 h on 16 vCPUs (Intel Xeon).", "r²SCAN+U single point with Berry-phase polarisation, 127 runs (42 atoms, 80 k-points, spin-polarised): 54 s to 8.4 min each on 16 vCPUs, summing to 4.9 h.", "HSE06 single point (42 atoms, 12 k-points, spin-polarised): 3.9 min on 16 vCPUs (Intel Xeon).", "HSE06 DFPT permittivity and Born charges with their ground state (42 atoms, 12 k-points, further k-points of its own for the field's response, spin-polarised): 28 min on 32 vCPUs (Intel Xeon).", "Together these used 156 vCPU-hours."]}}